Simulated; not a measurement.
{"formula": "Sr2TiSnO6", "space_group": "C2/m", "property": "effective masses", "method": {"name": "r²SCAN without spin–orbit coupling or phonons, as the bare bands' conductivity masses, averaged over each edge's carriers at 300 K", "program": "The DFT code and BoltzTraP2 26.3.1", "known_error": "In our tests against HSE06 with spin–orbit coupling, r²SCAN's mean masses were 8% off for the electrons of 12 semiconductors and 13% off for the holes of nine, which were mostly too light."}, "notes": ["A carrier's mass is the harmonic mean over directions.", "The distance to the next band is the least at one k-point, among the states within 0.1 eV of the edge.", "A density-of-states mass gives the effective density of states at 300 K, and can lie under the conductivity mass where a band isn't parabolic.", "Coordinates of k are in the reciprocal axes of the conventional cell.", "The remaining notes are on the crystal's structure and ground state.", "In a wide-gap oxide of Ti, V, Nb, Ta, Mo or W, the gap in r²SCAN is typically 0 to 15% below the measured edge of absorption, by our tests."], "values": {"electron_mass_mₑ": 1.8, "electron_masses_by_direction_mₑ": {"at 14° from the normal to the ab plane": 1.6, "across that direction": 1.9}, "electron_density_of_states_mass_mₑ": 1.4, "effective_density_of_conduction_states_at_300_K_per_cm3": 4.3e+19, "conduction_bottom_at": "zone-boundary point k = (1, 0, 0)", "distance_to_the_next_conduction_band_eV": 0.01, "hole_mass_mₑ": 1.8, "hole_masses_by_direction_mₑ": {"along b": 1.2, "along c": 1.3, "normal to the bc plane": 12}, "hole_density_of_states_mass_mₑ": 5.1, "effective_density_of_valence_states_at_300_K_per_cm3": 2.9e+20, "valence_top_at": "near k = (0.51, 0, 0)", "distance_to_the_next_valence_band_eV": 0.04}, "structure": {"cell": {"a": 9.726, "b": 5.62, "c": 5.651, "beta": 125.44}, "sites": [["Sr", "4i", 0.2502, 0, 0.7534], ["Ti", "2a", 0, 0, 0], ["Sn", "2d", 0, 0.5, 0.5], ["O", "4i", 0.2442, 0, 0.2974], ["O", "8j", 0.0279, 0.2447, 0.7839]], "relaxed_in": "r²SCAN", "starting_structure": "a calculated one from the Alexandria database"}, "ground_state": {"method": "r²SCAN", "program": "dft", "energy_above_hull_meV_per_atom": 8, "magnetic_order": "none"}, "notes_on_the_results": {"notes": ["The valence band comes within 0.02 eV of its top at the zone-boundary point k = (1, 0, 0) too."]}, "run_times": {"this_property": ["r²SCAN single point with band energies, 2 runs (10 atoms, 4×4×4 k-mesh): 9 s (bands at 1 k-point) and 19 s (bands at 121 k-points) on 4 vCPUs (AMD EPYC).", "r²SCAN single point with band energies, 4 runs (10 atoms, 4×4×4 k-mesh): from 11 s (bands at 288 k-points) to 11 s (bands at 320 k-points) on 16 vCPUs (AMD EPYC), summing to 44 s.", "BoltzTraP2, band interpolation and Boltzmann transport (10 atoms, 8 bands, 638 irreducible k-points): 16 s on 4 vCPUs (AMD EPYC).", "Together these used 15 vCPU-minutes."]}}